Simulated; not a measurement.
{"formula": "Ag3TeF7", "space_group": "Cmc2_1", "property": "orbital make-up of the electronic states", "method": {"name": "r²SCAN, with Löwdin's projections of the states", "program": "our DFT code", "known_error": "In our tests on 61 crystals, our DFT code and VASP agreed within 0.05 eV on a centre and 1 point on a share nine times in ten, but another choice of orbitals often changes a share by 10 to 60% of itself, and typically moves a centre by 0.1 eV, or by 0.3 for an early metal's d and 0.7 for a metal's p."}, "notes": ["Our DFT code projects the states on free atoms' orbitals, made orthogonal by Löwdin's method, and our own script averages over energy, so counts and shares are approximate.", "A shell's centre is the mean energy of the middle 80% of its filled states, over all its element's atoms, and its marks are the means around their 10% and 90% points. Its count includes its share of the bonds, so a formally empty shell has one too.", "What a shell has below the lowest energy that is counted, as in the 2s bands of N, O and F, is left out, so its count can be short.", "Energies are from the valence-band top, and states are counted down to −12 eV, or −17 for Te 5s. A shell may have gaps between its marks, so its centre is a mean and needn't be a level. Weight in a distant band can pull a mark far out, and the centre too.", "The shares of the highest filled and the lowest empty state are means over any states that are degenerate with them. Those within 0.3 eV can differ, since a flatter band nearby can outweigh that state.", "These states are calculated without spin–orbit coupling, which would split Te 5p.", "The remaining notes are on the crystal's structure and ground state.", "r²SCAN puts Cu's and Ag's filled d levels too high, so such a compound's gap is typically 1 to 2 eV too narrow, and can close."], "caution": "Some of these results are doubtful; see the notes after them.", "values": {"filled_shells": {"Ag 4d": {"electrons_per_atom": 9.9, "centre_eV": -1.21, "lower_mark_eV": -2.8, "upper_mark_eV": -0.4}, "Te 5s": {"electrons_per_atom": 1.6, "centre_eV": -9.14, "lower_mark_eV": -11.9, "upper_mark_eV": -1.7}, "Te 5p": {"electrons_per_atom": 1.5, "centre_eV": -6.36, "lower_mark_eV": -7.3, "upper_mark_eV": -1.9}, "F 2p": {"electrons_per_atom": 5.6, "centre_eV": -4.47, "lower_mark_eV": -6.6, "upper_mark_eV": -2.3}}, "shares_within_0.3_eV_of_the_valence_band_top_percent": {"Ag 4d": 70, "F 2p": 24, "Te 5s": 1, "the rest": 4}, "shares_within_0.3_eV_of_the_conduction_band_bottom_percent": {"F 2p": 10, "Te 5p": 7, "Ag 4d": 2, "Te 5s": 2, "the rest": 79}, "shares_of_the_highest_filled_state_percent": {"Ag 4d": 68, "F 2p": 28, "Te 5s": 1, "Te 5p": 1, "the rest": 3}, "shares_of_the_lowest_empty_state_percent": {"F 2p": 7, "Te 5s": 4, "Te 5p": 3, "Ag 4d": 1, "the rest": 85}}, "structure": {"cell": {"a": 7.532, "b": 10.508, "c": 9.1}, "sites": [["Ag", "4a", 0, 0.0319, 0], ["Ag", "8b", 0.2357, 0.2071, 0.2916], ["Te", "4a", 0, 0.4667, 0.0008], ["F", "4a", 0, 0.0818, 0.2601], ["F", "4a", 0, 0.2303, 0.8741], ["F", "4a", 0, 0.4489, 0.6862], ["F", "8b", 0.1817, 0.3974, 0.4641], ["F", "8b", 0.1952, 0.3739, 0.1042]], "relaxed_in": "r²SCAN", "starting_structure": "a calculated one from the Alexandria database"}, "ground_state": {"method": "r²SCAN", "program": "our DFT code", "energy_above_hull_meV_per_atom": 61, "magnetic_order": "none"}, "notes_on_the_results": {"notes": ["The rest of the states lies in shells that aren't named, such as most elements' outer s, or in no orbital, as between the atoms. At the conduction-band bottom it is so large that the named shells are a poor description. Most metals' empty p shells aren't projected on, so their neighbours' counts and shares take in part of that weight."]}, "run_times": {"this_property": ["Our DFT code, r²SCAN single point with density of states (22 atoms, 48 k-points, 486-point k-mesh for the density of states): 70 s on 16 vCPUs (AMD EPYC)."]}}